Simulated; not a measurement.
{"formula": "ScMg14In", "space_group": "P4/mmm", "property": "Bader charges", "method": {"name": "r²SCAN, with Bader's analysis of the density", "program": "our DFT code", "known_error": "In our tests on over 100 crystals, our DFT code's and VASP's mean charges of an element differed by 0.01 e in the median, and by about 0.3 e at most, in perchlorates, where our DFT code's match a calculation with all the electrons."}, "notes": ["A Bader charge is not an oxidation state: in a salt it's usually smaller, and in an alloy it also counts how the atoms share the space.", "Our own script averages the atoms' charges, and gives any maximum of the density on a bond between two like atoms of a non-metal or metalloid to those atoms.", "Electrons between the atoms, as in an electride, count as an atom's unless the density has a maximum there."], "caution": "Some of these results are doubtful; see the notes after them.", "structure": {"cell": {"a": 6.462, "c": 8.769}, "sites": [["Sc", "1a", 0, 0, 0], ["Mg", "1b", 0, 0, 0.5], ["Mg", "1d", 0.5, 0.5, 0.5], ["Mg", "2e", 0, 0.5, 0.5], ["Mg", "2f", 0, 0.5, 0], ["Mg", "8r", 0.248, 0.248, 0.2496], ["In", "1c", 0.5, 0.5, 0]], "relaxed_in": "r²SCAN", "starting_structure": "a calculated one from the Alexandria database"}, "values": {"mean_charges_e": {"Sc": null, "Mg": null, "In": -2.16}, "mean_basin_volumes_Å3": {"Sc": 19.9, "Mg": 19.6, "In": 46.3}, "electrons_outside_the_atoms_per_formula_unit": null}, "ground_state": {"method": "r²SCAN", "program": "our DFT code", "energy_above_hull_meV_per_atom": 75, "magnetic_order": "none"}, "notes_on_the_results": {"notes": ["The density has maxima away from the nuclei, whose 2.67 electrons per formula unit belong to no atom.", "Some are so faint that a small change of the density could remove them. Sc has +0.71 e with them and about +0.04 without and Mg has +0.29 e with them and about +0.15 without, so these charges are not settled.", "The basins leave out 7% of the cell, where the density is under 0.001 electrons per bohr³ or belongs to no atom."]}, "run_times": {"this_property": ["Our DFT code, r²SCAN single point with Bader charges (16 atoms, 576 k-points): 34 s on 16 vCPUs (Intel Xeon)."]}}